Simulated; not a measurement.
{"formula": "SrGe2", "space_group": "Pnma", "property": "electric field gradients and quadrupole couplings", "method": {"name": "r²SCAN", "program": "dft", "known_error": "In our tests on 74 crystals, 83 quadrupole couplings of various elements lay typically 10% from the measured ones, and within 25% four times in five, though small ones can be far off."}, "notes": ["The gradients are for atoms at rest. Vzz is the tensor's principal value of largest size. A coupling is the size of eQVzz/h, for the isotope's tabulated quadrupole moment Q (Stone, IAEA, INDC(NDS)-0833, 2021). A site's number counts its element's sites in the structure's order.", "The remaining notes are on the crystal's structure and ground state.", "A real form can lie above another if it is made at high pressure or temperature. DFT can also misrank two forms, as r²SCAN puts rutile above anatase, and hcp Co above bcc."], "caution": "Some of these results are doubtful; see the notes after them.", "values": {"sites": {"Sr1": {"Vzz_1e21_V_per_m2": 1.4, "asymmetry": 0.88, "isotope": "87Sr", "quadrupole_coupling_size_MHz": 10.3, "highest_NQR_line_MHz": 1.61}, "Sr2": {"Vzz_1e21_V_per_m2": 1.48, "asymmetry": 0.37, "isotope": "87Sr", "quadrupole_coupling_size_MHz": 10.9, "highest_NQR_line_MHz": 1.8}, "Ge1": {"Vzz_1e21_V_per_m2": -4.38, "asymmetry": 0.23, "Vzz_axis": "at 84° to its shortest bond (to Ge)", "isotope": "73Ge", "quadrupole_coupling_size_MHz": 20.8, "highest_NQR_line_MHz": 3.45}, "Ge2": {"Vzz_1e21_V_per_m2": -2.64, "asymmetry": 0.06, "Vzz_axis": "at 34° to its shortest bond (to Ge)", "isotope": "73Ge", "quadrupole_coupling_size_MHz": 12.5, "highest_NQR_line_MHz": 2.08}, "Ge3": {"Vzz_1e21_V_per_m2": -2.74, "asymmetry": 0.32, "Vzz_axis": "at 90° to its shortest bond (to Ge)", "isotope": "73Ge", "quadrupole_coupling_size_MHz": 13.0, "highest_NQR_line_MHz": 2.15}}}, "structure": {"cell": {"a": 8.783, "b": 6.586, "c": 11.247}, "sites": [["Sr", "4c", 0.0139, 0.25, 0.1964], ["Sr", "4c", 0.3489, 0.25, 0.9063], ["Ge", "4c", 0.199, 0.25, 0.4538], ["Ge", "4c", 0.436, 0.25, 0.5892], ["Ge", "8d", 0.1966, 0.0573, 0.6485]], "relaxed_in": "r²SCAN", "starting_structure": "a calculated one from the Materials Project"}, "ground_state": {"method": "r²SCAN", "program": "dft", "energy_above_hull_meV_per_atom": 16, "magnetic_order": "none"}, "notes_on_the_results": {"notes": ["By Löwdin's projections, Ge1's p orbital along the axis of Vzz holds 1.00 electrons, and the two across it 0.91 each on average; Ge2's p orbital along the axis of Vzz holds 0.90 electrons, and the two across it 0.86 each on average; Ge3's p orbital along the axis of Vzz holds 0.97 electrons, and the two across it 0.91 each on average. These counts move charge from anions to cations, so they compare only between sites with like neighbours, and to about 0.03 electron. In our tests an imbalance of under 0.2 electron followed the gradient poorly.", "Where the asymmetry is near 1, Vzz's sign and axis say little.", "The remaining notes are on the crystal's structure and ground state.", "The crystal lies 16 meV per atom above another structure of this formula, a measured one (COD 7221212) in space group P-3m1.", "At its size, the gap in r²SCAN is typically 20 to 40% too narrow, by our tests, and can be under half the real one."]}, "run_times": {"this_property": ["r²SCAN single point with electric field gradients (24 atoms, 72 k-points): 22 s on 16 vCPUs (AMD EPYC).", "r²SCAN single point (24 atoms, 72 k-points): 28 s on 16 vCPUs (AMD EPYC).", "Together these used 13 vCPU-minutes."]}}